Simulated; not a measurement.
{"formula": "Sc5Si3", "space_group": "P6_3/mcm", "property": "the formation energy and the cohesive energy", "method": {"name": "the RPA on formation and cohesion, starting from the crystal as relaxed in r²SCAN", "program": "VASP 6.6.1", "as_run": ["VASP calculated the energy by the RPA, with exact exchange, on r²SCAN's orbitals, for the structure that r²SCAN relaxed, and moved no atom."], "by_quantity": ["formation energy, cohesive energy: RPA"], "in_general": "Exact exchange plus correlation in the random-phase approximation (RPA), on r²SCAN's orbitals, for the relaxed crystal, its elements and most free atoms, without vibrations. It takes metals and magnets. In our tests it missed 41 measured formation enthalpies by 0.05 eV per atom on average, and r²SCAN by 0.07. Twelve light insulators' cohesive energies were 0.1 to 0.4 eV per atom below the measurements in Goldzak et al. (2022). VASP gives the exchange and correlation energies. In a second check, our DFT code repeats them for the crystal and most elements, but no free atom. Our own scripts combine and extrapolate runs with several cutoffs, k-meshes, boxes and frozen cores.", "caveats": ["The error is judged from the changes with the k-mesh and from tests against a second program. The cohesive energy's error also has an allowance for the free atoms, which is largest, and partly a guess, for an open d shell. Both errors leave out the RPA's own error.", "The RPA's orbitals, r²SCAN's and not PBEsol's, were chosen here partly because they matched measured energies and volumes slightly better, in tests that may have included this crystal."]}, "notes": ["VASP calculated the energy by the RPA, with exact exchange, on r²SCAN's orbitals, for the structure that r²SCAN relaxed, and moved no atom.", "The exact exchange has a correction for the frozen outer core of Si, from separate runs with and without those shells in the valence.", "The error is judged from the changes with the k-mesh and from tests against a second program. The cohesive energy's error also has an allowance for the free atoms, which is largest, and partly a guess, for an open d shell. Both errors leave out the RPA's own error. Between two forms of one formula the elements cancel, which usually leaves an error of 0.01 to 0.025 eV per atom. The calculations went as far as 24 k-points for Sc₅Si₃, with reduced cutoffs on the finest mesh."], "values": {"formation_energy_by_the_RPA_in_eV_per_atom": -0.77, "cohesive_energy_by_the_RPA_in_eV_per_atom": 4.91}, "structure": {"cell": {"a": 7.889, "c": 5.833}, "sites": [["Sc", "4d", "1/3", "2/3", 0], ["Sc", "6g", 0.2421, 0, 0.25], ["Si", "6g", 0.6058, 0, 0.25]], "relaxed_in": "r²SCAN", "starting_structure": "a calculated one from the Materials Project"}, "notes_on_the_results": {"notes": ["Formation energy by the RPA: −0.77 ± 0.04 eV per atom, from hcp Sc (space group P6_3/mmc) and Si (space group Fd-3m), whose energies were found beforehand. Solid Sc and Si are as r²SCAN+rVV10 relaxed them.", "r²SCAN itself gives a formation energy of −0.810 eV per atom. From the RPA's forms of the elements, without the false moments that it gives metallic Sc, it would give about −0.83.", "Cohesive energy by the RPA: 4.91 ± 0.17 eV per atom, from free atoms, without zero-point motion. For comparison, it gives 3.9 ± 0.3 for hcp Sc and 4.46 for Si, in eV per atom.", "r²SCAN itself gives a cohesive energy of 5.08 eV per atom. On the same structure as the RPA, exact exchange alone gives 2.1 eV per atom."], "on_the_method": {"uncertainty_of_the_calculation": {"formation energy": "0.04 eV per atom", "cohesive energy": "0.17 eV per atom"}}}, "run_times": {"this_calculation": ["Choice of k-meshes: 1 s on 4 vCPUs (AMD EPYC).", "VASP, r²SCAN ground state (16 atoms, 12×12×12 k-mesh): 13 min on 16 vCPUs (Intel Xeon).", "VASP, RPA@r²SCAN total energy with its ground state (16 atoms, 2×2×2 k-mesh, 460 eV cutoff, all bands, 307 eV response cutoff): 10 h on 32 vCPUs (AMD EPYC).", "VASP, EXX@r²SCAN energy with its ground state, 2 runs (16 atoms, 12 k-points): 2.7 to 4.7 min each on 16 vCPUs (Intel Xeon).", "VASP, RPA@r²SCAN total energy at reduced cutoffs with its ground state, 3 runs (16 atoms, 380 eV cutoff, bands to 192 eV, 131 eV response cutoff): from 19 min (2×2×2 k-mesh) to 56 min (24 k-points) on 32 vCPUs (AMD EPYC), summing to 1.7 h.", "Together these used 392 vCPU-hours."]}}